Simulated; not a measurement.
{"formula": "Zr4InPN2", "space_group": "P-6m2", "property": "optical response and colour of a metal", "method": {"name": "r²SCAN", "program": "dft", "known_error": "In our tests on 21 metals, its reflectance near 633 nm missed the measured one by 4 percentage points in the median, but by 19 to 28 in copper, TiN and AuAl₂, and in an earlier test by 38 in VN."}, "notes": ["The spectrum is that of independent particles, without local fields or spin–orbit coupling. The free electrons' damping isn't calculated, but taken as 0.1 eV. The transitions between bands are smeared by 0.1 eV, and their lifetimes, which would smooth peaks and dips, are left out.", "A reflectance is a flat surface's at normal incidence, and the colour is that of its mirror reflection in daylight. They and ε are means over polarisations. The film is free-standing and has that mean ε, and the sunlight is AM1.5G. The sphere is far smaller than the wavelength, and a value for a range is a mean over photon energy. The dip is the lowest clear local minimum from 390 to 750 nm, and its place is only rough.", "The lowest plasmon is taken as the first energy at which ε₁ rises through zero with an ε₂ under 2, or under 5 if that zero is sharp. The strongest peak of energy loss can lie far higher. Over 8 eV ε₁ often grazes zero, so the plasmon can be many eV wide, and another zero could have counted. Its energy hasn't been tested against measurement."], "values": {"unscreened_plasma_energy_of_free_electrons_eV": 3.01, "least_unscreened_plasma_energy_over_polarisations_eV": 2.8, "polarisation_of_plasmon_and_onset": "across c", "lowest_plasmon_eV": 15.93, "interband_onset_eV": null, "reflectance_percent": {"450 nm": 52, "550 nm": 52, "633 nm": 53, "650 nm": 53}, "permittivity_at_633_nm": {"ε1": 1.7, "ε2": 21}, "dip_in_reflectance": {"wavelength_nm": 460, "reflectance_percent": 51}, "interband_ε2": {"0.5 eV": 51, "0.75 eV": 38, "1 eV": 36, "1.25 eV": 33, "1.5 eV": 26, "2 eV": 20, "3 eV": 17, "5 eV": 7.8}, "colour_CIELAB": {"L*": 77, "a*": 1, "b*": 0, "C*": 1}, "sunlight_absorbed_by_an_opaque_piece_percent": 44, "daylight_through_a_10_nm_film_percent": 23, "width_of_hyperbolic_range_eV": 0.0, "absorption_of_a_small_sphere_in_water_um2_per_um3": {"400 to 700 nm": 14, "700 to 1350 nm": 4.8}, "mean_interband_ε2_from_800_to_2500_nm": 36}, "structure": {"cell": {"a": 3.358, "c": 13.413}, "sites": [["Zr", "2g", 0, 0, 0.3673], ["Zr", "2h", "1/3", "2/3", 0.1832], ["In", "1a", 0, 0, 0], ["P", "1d", "1/3", "2/3", 0.5], ["N", "2i", "2/3", "1/3", 0.2721]], "relaxed_in": "r²SCAN", "starting_structure": "a calculated one from the Open Quantum Materials Database"}, "ground_state": {"method": "r²SCAN", "program": "dft", "energy_above_hull_meV_per_atom": 56, "magnetic_order": "none"}, "notes_on_the_results": {"notes": ["The free electrons' plasma energy is 3.01 eV (3.1 across c and 2.8 along c). The plasmon is given for light polarised across c, where the crystal conducts best. That polarisation's ε₁ first rises through zero at 0.47 eV, but with an ε₂ of 65 that is too damped to count as a plasmon. The lowest zero that is sharp, or has little loss, is the plasmon at 15.93 eV.", "Up to 8 eV, the mean ε₂ of the transitions between bands has a local peak of 8.0 at 6.6 eV. For light polarised across c, the ε₂ of the transitions between bands is already over 1 at 0.3 eV, the lowest energy that is looked at, so no onset is given. A clear window, in which it stays under 1 just above the plasmon, is looked for only where the plasmon lies under 5 eV.", "At 633 nm, by axis, ε is −1.1 + 22i across c and 7.3 + 19i along c. Depending on the polarisation, it reflects 56% across c and 48% along c, a contrast of 8 points.", "The absorption of a small sphere of it in water has no strong, clear peak between 0.5 and 5 eV, but rises to 58 μm² per μm³ by 5 eV. The sphere's plasmon needs ε₁ near −3.5 and a small ε₂.", "From 1.23 eV to 2.81 eV, ε₁ is negative for one polarisation and positive for another, and that is the widest of several such stretches. But to count as hyperbolic it has to be larger in size than ε₂ in both, and no such range is 0.05 eV wide. Within that stretch it comes nearest at 2.12 eV, where ε is −1.7 + 19i across c and 8.7 + 19i along c."]}, "run_times": {"this_property": ["r²SCAN single point with independent-particle optics (8 atoms, 676 k-points, 100 bands, k·p interpolation between the k-points): 69 s on 4 vCPUs (AMD EPYC)."]}}